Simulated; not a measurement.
{"formula": "K3YPu2S6", "space_group": "C2/m", "property": "magnetic ground state among collinear orders", "method": {"name": "r²SCAN+rVV10", "program": "dft", "known_error": "On compounds of Ce, Yb and the actinides in our tests, it told rightly whether a magnet has a net moment or is an antiferromagnet in 29 of 41, and gave moments to 30 of 43 that have no magnetic order."}, "notes": ["The moments are spins alone, and a site's is that within a sphere whose radius is about 0.4 of its atom's shortest bond.", "A label such as S1 counts that element's sites, in the structure's order.", "The values with spin–orbit coupling rest on a further run, with no atom moved and the spins started along c. All the others leave it out. A small change in an actinide's spin doesn't show that the coupling matters little.", "A partly filled 5f shell has several states in r²SCAN, and a calculation can end in one that is up to 0.1 eV per atom above the lowest, with another gap and another ranking of the magnetic orders.", "The moments on plutonium are the spins alone, without the orbital moment, which opposes the spin and is usually as large or larger. The real moments on plutonium, and their order, may be quite different, or they may vanish. With five 5f electrons plutonium's real moment is about 1 μB at most, and with six it is zero, so a larger spin here doesn't mean a larger real moment.", "r²SCAN puts the filled 5f levels of plutonium too high and the empty ones too low, so the real gap may be much wider than r²SCAN's.", "With spin–orbit coupling a gap in r²SCAN+rVV10 is usually too narrow, so it needn't be nearer the real one than the gap without."], "caution": "Some of these results are doubtful; see the notes after them.", "values": {"magnetic_order": "antiferromagnetic", "kind_of_order_is_decided_in_this_method": true, "net_moment_μB_per_formula_unit": 0.0, "site_moments_μB": {"Pu": [4.73, -4.73], "S1": [0.04, -0.04], "S2": [0.04, -0.04, 0.0]}, "with_spin_orbit": {"sizes_of_spin_moments_μB": {"Pu": 4.55}}, "without_it_on_the_same_k_points": {"sizes_of_spin_moments_μB": {"Pu": 4.73}}}, "structure": {"cell": {"a": 7.105, "b": 12.308, "c": 7.614, "beta": 108.06}, "sites": [["K", "2a", 0, 0, 0], ["K", "4g", 0, 0.3327, 0], ["Y", "2d", 0, 0.5, 0.5], ["Pu", "4h", 0, 0.1666, 0.5], ["S", "4i", 0.2403, 0, 0.7057], ["S", "8j", 0.2327, 0.3359, 0.7056]], "relaxed_in": "r²SCAN+rVV10", "starting_structure": "a calculated one from the Alexandria database"}, "ground_state": {"method": "r²SCAN+rVV10", "program": "dft", "energy_above_hull_meV_per_atom": 0}, "notes_on_the_results": {"notes": ["By their coarse meshes of k-points, the list's energies can be several meV off.", "Spins are opposed in 1/3 of the Pu–Pu pairs at 4.10 Å.", "This is the lowest state found from 11 collinear starts. The list's distances and energies, per Pu, are from rougher runs with fewer k-points, on the structure relaxed from parallel spins. With the two compared states relaxed and with the full k-points, this state lies 6.3 meV per Pu below parallel spins. The list leaves out further states, from +0.1 up.", "In its magnetic order, a distortion shifts atoms by up to 0.01 Å, which is averaged out in the structure that is given.", "The ground state's band edges weren't searched for again with spin–orbit coupling, so its gap with that may be too wide."]}}